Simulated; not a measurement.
{"formula": "Tl3La2DyTe6", "space_group": "C2/m", "property": "band gap", "method": {"name": "HSE06, without phonons or spin–orbit coupling, but for the values that name the coupling", "program": "Our DFT code (and our DFT code for the ground state's spin–orbit coupling)", "known_error": "In our tests on six semiconductors with 4f electrons in the core, HSE06's gap was narrower than the measured one, mostly an edge of absorption, by 0.35 eV on average and by up to 0.6."}, "notes": ["Real 4f levels can lie within the gap, and absorb light below it.", "Coordinates of k are in the reciprocal axes of the conventional cell.", "The remaining notes are on the crystal's structure and ground state.", "Dy is calculated as trivalent, with its 4f electrons held in the core, so their moment and levels are left out. Its PAW file is pslibrary's, regenerated with an added f projector that was set by agreement with VASP."], "values": {"band_gap_eV": 1.2, "gap_type": "indirect", "valence_top_at": "zone-boundary point k = (0, 0, 0.5)", "conduction_bottom_at": "zone-boundary point k = (0.5, 0.5, −0.5)", "least_direct_gap_eV": 1.85, "least_direct_gap_at": "zone-boundary point k = (0, 0, 0.5)", "band_gap_with_spin_orbit_eV": 1.1, "least_direct_gap_with_spin_orbit_eV": 1.7}, "structure": {"cell": {"a": 7.894, "b": 13.664, "c": 8.469, "beta": 108.09}, "sites": [["Tl", "2a", 0, 0, 0], ["Tl", "4g", 0, 0.3301, 0], ["La", "4h", 0, 0.1662, 0.5], ["Dy", "2d", 0, 0.5, 0.5], ["Te", "4i", 0.2538, 0, 0.7245], ["Te", "8j", 0.2341, 0.3393, 0.7207]], "relaxed_in": "r²SCAN+rVV10", "starting_structure": "a calculated one from the Alexandria database"}, "ground_state": {"method": "r²SCAN+rVV10", "program": "Our DFT code, and our DFT code for spin–orbit coupling", "energy_above_hull_meV_per_atom": 4, "band_gap_eV": 1.05, "band_gap_with_spin_orbit_eV": 0.95, "magnetic_order_without_4f_moments": "none"}, "notes_on_the_results": {"notes": ["The gap with spin–orbit coupling is HSE06's, less the 0.10 eV that the coupling takes from the gap in r²SCAN+rVV10 on this structure. That is only an estimate. The least direct gap with it is estimated in the same way. HSE06 itself wasn't run with the coupling, which the build that ran it can't add with 4f electrons in the core.", "The remaining notes are on the crystal's structure and ground state.", "The earlier builds can't add it with PAW files that hold 4f electrons in the core. The two runs' gaps are 0.95 eV with the coupling and 1.04 eV without it, and the gap that is given adds that change to the ground state's own."]}, "run_times": {"this_property": ["Our DFT code, HSE06 single point with band energies (12 atoms, 36 k-points, bands at 6 k-points): 5.2 min on 32 vCPUs (Intel Xeon)."]}}